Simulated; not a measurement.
{"formula": "Sr2Zr3O8", "space_group": "C2/m", "property": "point defect", "of": {"defect": "Ni on Zr's site", "site": ["Zr", "4h", 0, 0.2631, 0.5]}, "method": {"name": "r²SCAN supercell at one k-point, searched from several starting structures in PBEsol, relaxed in VASP, given its energies by single points in our DFT code, corrected for its size, and set against HSE06's band edges", "program": "VASP 6.6.1 for the supercells' structures, with our DFT code for their energies, our DFT code for the band edges and the permittivity, and pydefect 0.10.1 for the correction", "known_error": "Twenty-nine levels of Ti to Cu, nearly all in tetrahedral semiconductors, were 0.2 eV from measured ones on average, but both in gaps of over 3.5 eV were 0.8 too high; formation energies were 0.5 eV off for Schottky and Frenkel pairs, nearly all in halides, and a like calculation of neutral oxygen vacancies was 0.8 eV off. All those tests but the oxygen vacancies' had VASP's energies for the supercells, and not our DFT code's. The cells weren't relaxed again in our DFT code, which would usually change the energies only slightly. A capture's relaxation and emission peak are more sensitive to that."}, "notes": ["The remaining notes are on the crystal's structure and ground state.", "The gap in r²SCAN is typically 20 to 30% too narrow, by our tests."], "caution": "Some of these results are doubtful; see the notes after them.", "values": {"host_band_gap_eV": 5.5, "stable_charges": [3, 2, 0, -1, -2, -3, -4], "further_charges_may_be_stable": true, "transition_levels": [{"charges": "+3/+2", "above_valence_band_eV": 0.47, "below_conduction_band_eV": 5.04}, {"charges": "+2/0", "above_valence_band_eV": 0.95, "below_conduction_band_eV": 4.55}, {"charges": "0/-1", "above_valence_band_eV": 2.21, "below_conduction_band_eV": 3.29}, {"charges": "-1/-2", "above_valence_band_eV": 2.58, "below_conduction_band_eV": 2.92}, {"charges": "-2/-3", "above_valence_band_eV": 5.07, "below_conduction_band_eV": 0.44}, {"charges": "-3/-4", "above_valence_band_eV": 5.42, "below_conduction_band_eV": 0.08}], "formation_energy_with_fermi_level_at_valence_band_top_eV": {"+3": -0.78, "+2": -0.31, "+1": 0.71, "0": 1.59, "-1": 3.81, "-2": 6.39, "-3": 11.46, "-4": 16.88}, "formation_energy_with_fermi_level_in_mid_gap_eV": 0.88, "growth_for_these_energies": {"favours_the_defect": "most", "chemical_potentials_from_elements_at_0_K_eV": {"Ni": -1.24, "Zr": -9.05}, "in_equilibrium_with": ["the phases into which the crystal would decompose, in its place", "O₂ gas at 1000 K and 1 bar", "solid SrZrO₃ from the Materials Project", "solid Sr₂Zr₇O₁₆ from the Materials Project", "solid NiO from the Materials Project"]}, "unpaired_electrons": {"+3": 1, "+2": 0, "0": 0, "-1": null, "-2": 2, "-3": 1, "-4": 0}, "capture_of_a_carrier": {"charge_before": -1, "captures": "electron", "zero_phonon_line_eV": 2.92, "relaxation_energy_eV": 1.37, "mean_phonon_energy_meV": 61, "huang_rhys_factor": 22.4, "classical_barrier_to_nonradiative_capture_eV": 0.44, "emission_peak_if_radiative_eV": 1.55, "emission_width_at_300_K_eV": 0.75}}, "structure": {"cell": {"a": 11.857, "b": 6.581, "c": 5.492, "beta": 110.93}, "sites": [["Sr", "4i", 0.2801, 0, 0.842], ["Zr", "2a", 0, 0, 0], ["Zr", "4h", 0, 0.2631, 0.5], ["O", "4i", 0.0966, 0, 0.4079], ["O", "4i", 0.3972, 0, 0.5465], ["O", "8j", 0.1037, 0.2163, 0.8916]], "relaxed_in": "r²SCAN", "starting_structure": "a guess, made by putting other elements into a structure that a learned potential had relaxed, and scaling its cell"}, "ground_state": {"method": "r²SCAN", "program": "our DFT code", "energy_above_hull_meV_per_atom": 62, "magnetic_order": "none"}, "notes_on_the_results": {"notes": ["Charges from +4 to −4 were calculated, in a supercell of 65 atoms whose images lie 10.0 Å apart. There, at one mean-value k-point, away from Γ, VASP relaxed 43 defect structures with PBEsol, and then, with r²SCAN, the best at each charge that the defect held. A relaxation stops, often at its first step in the second functional, once it is predicted to gain under 4 meV more in the first or 8 meV in the second, and that gain is counted. One that runs out of steps may have up to 50 meV left. The size correction (after Kumagai and Oba) uses a static permittivity of 9.8 to 19.8 by axis. Of two sites it is on the one that is lowest at a charge of −2, by 0.77 eV in PBEsol. Its other charges were started only there, and on another site its levels may differ.", "Aligned by the mean electrostatic potential, HSE06's valence-band top lies 0.73 eV below r²SCAN's, and its conduction-band bottom 0.35 eV above r²SCAN's, whose gap is 4.42 eV with the supercell's settings. Unless it is said below, a deep level stays put while those edges move, so its depth changes by that edge's shift.", "The formation energies and levels are from single points in our DFT code with r²SCAN, at the same k-point, on the structures that VASP relaxed: the perfect cell's and the defect's at charges of +4, +3, +2, +1, 0, −1, −2, −3 and −4, and also as the trapped hole distorts it. The elements' energies are our DFT code's too, as the chemical potentials are. The structures, the spins, the orbitals that decide which states count and the relaxation that follows a capture are VASP's. So are r²SCAN's own gap and band edges above, and the energy by which the perfect crystal traps a carrier, which therefore compares only roughly with the energies here.", "The level (+2/0) takes more than one electron at once, but there the charge +1 lies 0.07 eV higher, so near that a negative U isn't shown.", "At a charge of −2, with two unpaired electrons and 85% of the atoms' spin on one Ni, it has 6 O at 2.05 to 2.44 Å, where Zr had 6 O at 2.05 to 2.23 Å. At a charge of −3, with one unpaired electron and 90% of the atoms' spin on one Ni, it has 3 O at 1.97 to 2.04 Å, where Zr had 6 O at 2.05 to 2.23 Å (of which 3 O are now 2.71 to 2.92 Å away), and lies 0.3 Å off the site, and one O atom has moved 0.8 Å away from the defect's site. At a charge of −1, with one unpaired electron and 76% of the atoms' spin on one Ni, it has 5 O at 1.92 to 2.17 Å, where Zr had 6 O at 2.05 to 2.23 Å (of which 1 O is now 2.50 Å away). At a charge of 0, it has 6 O at 1.92 to 1.99 Å, where Zr had 6 O at 2.05 to 2.23 Å. At a charge of −4, it has 2 O at 1.85 Å, where Zr had 6 O at 2.05 to 2.23 Å (of which 4 O are now 2.79 to 3.66 Å away), and lies 1.2 Å off the site.", "These energies put the crystal 62 meV per atom above its competing phases of other formulas, so it is taken as level with them, which narrows the chemical potentials' range or fixes them.", "At a charge of −1 the defect can capture an electron from the conduction-band bottom, which frees 2.92 eV. The atoms then move, by 2.3 amu^½ Å in mass-weighted distance, and give 1.37 eV to phonons, so the emission peaks at 1.55 eV. Of that relaxation, 0.41 eV is the correction for the cell's size, mostly for the ions' polarisation beyond it. The motion and its forces are only those within the cell. By the forces that set off that motion, the phonons' mean energy is 61 meV, and so the Huang–Rhys factor is 22. That makes the band 0.68 eV wide at half its height in the cold, and 0.75 eV at 300 K. The two states' parabolas cross 0.44 eV up, which is the classical barrier to capture without light. Any error in HSE06's gap passes into these energies. Stiff modes rule the phonons' mean energy, so the Huang–Rhys factor is a lower bound. This isn't the light of a transition within Ni's own d or f shells, which wasn't calculated. The electron is taken from its band's edge, though by this method it first traps itself in this crystal, by 0.35 eV, which would lower the zero-phonon line by as much. In our tests in GaN, this method's emission peaks were 0.15 to 0.9 eV too low.", "Where Ni has a partly filled d or f shell, its levels are less sure, since r²SCAN misplaces such a shell. The spin isn't settled, since with three unpaired electrons the charge of −1 lies only about 0.11 eV higher than with one. That near the conduction-band bottom, and at so high a charge, (−3/−4) may not lie in the gap at all, given the error of the correction for the cell's size.", "With the Fermi level at the valence-band top, the formation energy is 0.71 eV at a charge of +4. By these runs that charge is never stable, and in a larger cell the defect may not keep it.", "O₂ is taken as no richer than at 1000 K and 1 bar, and all else is at 0 K. With the Fermi level less than 0.26 eV above the valence-band top, or less than 2.31 eV below the conduction-band bottom, its energy is below zero, so it would form until it had pushed the Fermi level back. No growth is in equilibrium with so unstable a crystal. Its own atoms' chemical potentials are on average 0.06 eV higher than those that are used, and one element's may be many times that, which would shift the formation energies, but not the levels.", "The size correction reaches 2.4 eV, so the energy at a charge of −4 is less sure. The level (+3/+2) lies inside r²SCAN's own valence band, and would leave the gap if it moved with that edge to HSE06's. The level (−3/−4) lies inside r²SCAN's own conduction band, and would leave the gap if it moved with that edge to HSE06's. By this method, the last hole at a charge of +3 and +2 is bound hardly more deeply, if at all, than one that traps itself in the perfect crystal, which gains 0.77 eV with its self-interaction avoided. So it may belong or pass to the host, and those charges may not be stable. By this method, the last electron at a charge of −3 and −4 is bound hardly more deeply, if at all, than one that traps itself in the perfect crystal, which gains 0.35 eV with its self-interaction avoided. So it may belong or pass to the host, and those charges may not be stable. Its structure at a charge of +3 and +2 isn't described here, and may differ by bonds that are broken or made. Only the nearest neighbours are listed, so longer bonds may be left out. HSE06 often makes so wide a gap too narrow, by a few tenths of an eV or, in the widest, by over 2 eV, so levels may lie further from one edge or both than is given, and one just inside the true gap may be missed. The edges' error also passes into the formation energies of charged states, and of those with a shallow or localised carrier."]}, "run_times": {"this_property": ["Our DFT code, r²SCAN single point (13 atoms, 48 k-points): 6 s on 4 vCPUs (AMD EPYC).", "Our DFT code, HSE06 single point with band energies (13 atoms, 30 k-points, bands at 6 k-points): 82 s on 16 vCPUs (AMD EPYC).", "Our DFT code, r²SCAN single point with band energies (13 atoms, 100 k-points, bands at 4 k-points): 10 s on 4 vCPUs (AMD EPYC).", "Our DFT code, r²SCAN DFPT Γ-point phonons, permittivity and Born charges with their ground state (13 atoms, 48 k-points, further k-points of its own for the field's response): 20 s on 16 vCPUs (AMD EPYC).", "pydefect, finite-size charge corrections, 63 runs: 2 to 4 s each on 4 vCPUs (AMD EPYC), summing to 2.6 min.", "Our DFT code, r²SCAN single point, 11 runs (65 atoms, 1 k-point): from 10 s to 1.8 min (spin-polarised, charged cell) on 4 vCPUs (Intel Xeon), summing to 8.9 min.", "Our DFT code, r²SCAN single point with band energies (13 atoms, 100 k-points, bands at 15 k-points): 19 s on 4 vCPUs (Intel Xeon).", "Its runs, timed or not, include those on the perfect crystal, and any on an element, but not those behind its hull of competing phases."]}}